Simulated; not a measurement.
{"formula": "Bi2Si3O9", "space_group": "P6_3/m", "property": "surface energy and band edges", "of": {"face": "(1 0 -1 1)", "termination": "SiO, with O at 0.17 Å beneath it as cut"}, "method": {"name": "r²SCAN on a slab, with HSE06 for the band edges that are marked so", "program": "dft", "known_error": "In our tests on ten faces, ionisation energies were on average 0.4 eV off in HSE06 and 0.8 in r²SCAN, and up to 1.1 and 1.7 too low (MgO), and seven faces' affinities 0.3 and 0.4 eV off on average, and up to 0.9 and 1.2; the surface energy is untested."}, "notes": ["The band edges are the crystal's own, and leave out the face's states in the gap.", "The slab is bare and stoichiometric. A learned potential (PET-OMat) chose its cut and starting positions, from which r²SCAN relaxed it, with its middle held. A reconstruction may have been missed.", "The remaining notes are on the crystal's structure and ground state.", "With spin–orbit coupling a gap in r²SCAN is usually too narrow, so it needn't be nearer the real one than the gap without."], "caution": "Some of these results are doubtful; see the notes after them.", "values": {"surface_energy_J_per_m2": 0.73, "ionisation_energy_eV": 5.93, "electron_affinity_eV": 1.63, "ionisation_energy_hse06_eV": 6.48, "electron_affinity_hse06_eV": 1.4, "gap_at_face_eV": 4.17, "empty_surface_states_below_conduction_bottom_eV": 0.13, "tensile_surface_stress_averaged_over_directions_N_per_m": -0.5, "outer_atoms_move_out_from_slab_middle_A": {"Si": -1.21, "O": 0.12}}, "structure": {"cell": {"a": 6.844, "c": 9.509}, "sites": [["Bi", "4f", "1/3", "2/3", 0.0253], ["Si", "6h", 0.2793, 0.0653, 0.25], ["O", "6h", 0.0565, 0.8102, 0.25], ["O", "12i", 0.0787, 0.6632, 0.6086]], "relaxed_in": "r²SCAN", "starting_structure": "a calculated one from the Materials Project", "slab": {"atoms": 112, "thickness_A": 20.1, "surface_cell": {"a": 6.84, "b": 11.72, "gamma": 73.0}}}, "ground_state": {"method": "r²SCAN", "program": "dft", "energy_above_hull_meV_per_atom": 3, "magnetic_order": "none"}, "notes_on_the_results": {"notes": ["Relaxing forms new Si–O bonds of 1.63 Å in place of severed ones.", "It moves Si atoms by up to 2.3 Å, so the values are of a face that has rearranged, and may no longer end as it was cut.", "The cut breaks 5.2 Si–O (1.63 to 1.65 Å) bonds per nm², besides 7.8 Bi–O (2.70 Å) contacts, for the two new faces together.", "The values leave out spin–orbit coupling, which takes the crystal's gap from 4.30 to 3.99 eV, and can move both band edges.", "The remaining notes are on the crystal's structure and ground state.", "Without spin–orbit coupling, a wide gap in r²SCAN of an oxide of Bi is typically within about 10% of the measured edge of absorption."]}, "run_times": {"this_property": ["The learned potential PET-OMat, first guess at the structure, which DFT may not use (28 atoms): 6 s on 4 vCPUs (AMD EPYC).", "The learned potential PET-OMat, screening and relaxations of candidate slabs, 4 runs: from 2.4 min (at most 128 atoms, 1 face) to 12 min (at most 128 atoms, 9 faces) on 16 vCPUs (AMD EPYC), summing to 25 min.", "r²SCAN relaxation in a fixed cell, 6 runs (cell with vacuum): from 53 s (56 atoms, 9 k-points, 5 steps) to 13 min (112 atoms, 6 k-points, 9 steps) on 16 vCPUs, summing to 25 min.", "r²SCAN single point, 7 runs (cell with vacuum): from 8 s (56 atoms, 9 k-points) to 78 s (112 atoms, 6 k-points) on 16 vCPUs (AMD EPYC), summing to 4.2 min.", "r²SCAN single point, 5 runs: from 5 s (28 atoms, 3×3×3 k-mesh) to 33 s (56 atoms, 4 k-points, cell with vacuum) on 4 vCPUs (AMD EPYC), summing to 71 s.", "r²SCAN single point with band energies, 3 runs (cell with vacuum): from 55 s (84 atoms, 9 k-points, bands at 8 k-points) to 2.8 min (112 atoms, 6 k-points, bands at 17 k-points) on 16 vCPUs (AMD EPYC), summing to 5.6 min.", "r²SCAN single point with band energies, 2 runs (28 atoms, bands at 1 k-point): 6 s (18 k-points) and 6 s (3×3×3 k-mesh) on 4 vCPUs (AMD EPYC).", "HSE06 single point, 3 runs: from 63 s (28 atoms, 18 k-points) to 6.2 min (56 atoms, 4 k-points, cell with vacuum) on 16 vCPUs, summing to 10 min.", "HSE06 single point (84 atoms, 4 k-points, cell with vacuum): 18 min on 32 vCPUs (AMD EPYC).", "Together these used 28 vCPU-hours.", "These runs were for 3 cuts of its faces together."]}}